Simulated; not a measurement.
{"formula": "NpBrCl4", "space_group": "P-1", "property": "refractive index and optical absorption", "method": {"name": "r²SCAN+rVV10 by independent particles, moved to HSE06's gap, without excitons, local fields, phonons or spin–orbit coupling", "program": "dft", "known_error": "We have no test on magnets, and in our tests on 54 other crystals with direct gaps over 1.2 eV, it missed the refractive index measured below the gap by 3% on average."}, "notes": ["Spin–orbit coupling, which is left out, splits a partly filled f shell, and may change the gap and this spectrum markedly.", "The onsets share the error of HSE06's gap. We have no test on such magnets, and in our tests on four magnetic dioxides of actinides HSE06 missed the measured gap by 0.3 eV on average.", "Coordinates of k are in the reciprocal axes of the conventional cell.", "The remaining notes are on the crystal's structure and ground state.", "A partly filled 5f shell has several states in r²SCAN, and a calculation can end in one that is up to 0.1 eV per atom above the lowest, with another gap and another ranking of the magnetic orders.", "The ground state's moments on neptunium are the spins alone, without the orbital moments that spin–orbit coupling brings. The real moments on neptunium, and their order, may be quite different, or they may vanish.", "r²SCAN puts the filled 5f levels of neptunium too high and the empty ones too low, so the real gap may be much wider than r²SCAN's, as it was by 1.5 to 2 eV in our tests of three dioxides.", "With spin–orbit coupling a gap in r²SCAN+rVV10 is usually too narrow, so it needn't be nearer the real one than the gap without.", "r²SCAN+rVV10 can choose the wrong magnetic order, or give one to a crystal that really has none."], "caution": "Some of these results are doubtful; see the notes after them.", "structure": {"cell": {"a": 6.262, "b": 7, "c": 9.78, "alpha": 107.85, "beta": 91.36, "gamma": 115.43}, "sites": [["Np", "2i", 0.1123, 0.2204, 0.2128], ["Br", "2i", 0.0869, 0.8127, 0.5579], ["Cl", "2i", 0.111, 0.5925, 0.8475], ["Cl", "2i", 0.2558, 0.183, 0.9542], ["Cl", "2i", 0.3185, 0.0107, 0.2572], ["Cl", "2i", 0.4693, 0.5897, 0.3307]], "relaxed_in": "r²SCAN+rVV10", "starting_structure": "a guess, made by putting other elements into another crystal's structure, and relaxing or resizing it with learned potentials"}, "values": {"refractive_index_at_long_wavelengths": 2.09, "electronic_permittivity": 4.37, "refractive_index_at_589_nm": 2.42, "refractive_index_at_589_nm_by_polarisation": {"at 59° from b": 2.13, "at 34° from c": 2.52, "at 28° from a": 2.59}, "birefringence_at_long_wavelengths": 0.153, "birefringence_at_589_nm": 0.465, "abbe_number": null, "onset_of_direct_absorption_at_1_per_μm_eV": 1.85, "onset_above_band_gap_eV": 0.06, "onset_of_direct_absorption_at_10_per_μm_eV": 2.64, "direct_absorption_at_589_nm_per_μm": 7.6, "efficiency_of_an_ideal_solar_cell_0.5_μm_thick_by_direct_absorption_percent": 24.6}, "ground_state": {"method": "r²SCAN+rVV10", "program": "dft", "energy_above_hull_meV_per_atom": 105, "magnetic_order": "ferromagnetic", "kind_of_order_is_decided_in_this_method": false}, "notes_on_the_results": {"notes": ["Every transition is moved up by 1.04 eV, which makes the least direct gap 1.85 eV, as in HSE06. The band gap in HSE06 is 1.79 eV, and without phonons nothing is absorbed between the two.", "The transition across r²SCAN+rVV10's least direct gap, at a point near k = (0, 0.22, 0.17), is weak: its Kane energy 2|p|²/m is 0.04 eV, as a mean over polarisations. No transition at that point up to 3.0 eV higher has a mean Kane energy of 1 eV.", "Some polarisation reaches 1 per μm at 1.85 eV, and at 2.03 eV all of them do, a spread of 0.18 eV. The first polarisation lies nearly perpendicular to the ab plane and the last at 20° from b, 87° apart.", "Up to 9 eV, the mean ε₂, smoothed by 0.1 eV, has 5 peaks, of which the lowest in energy and the most prominent are 2.4 at 3.1 eV, 2.7 at 3.6 eV, 3.2 at 5.6 eV and 2.4 at 8.2 eV.", "Light of 589 nm lies above the direct gap, so the index there is the real part of a complex one, which we haven't tested and which can change fast with the wavelength. The mean index doesn't rise from 656 nm to 486, where it is 2.48 and 2.25, so it has no Abbe number.", "Sunlight (AM1.5G) offers 19.9 mA/cm² above the band gap of 1.79 eV, of which a film 500 nm thick on a mirror, with no reflection at its front, absorbs 18.0 by direct transitions. With only the radiative loss of a perfect absorber with that gap, a film's efficiency would be 24.6%. That is as uncertain as the absorption near the edge.", "The shift exceeds the gap that it corrects, so the strength of the absorption near the edge is uncertain. Where that absorption is strong, the index is uncertain too, even at long wavelengths. In a magnet one shift for all transitions is crude, and those within an ion's own shell, which colour many such crystals, are missing. With Np, spin–orbit coupling could lower the edge by anything from almost nothing to about 1.2 eV, and no value from this spectrum is corrected for that. If p, d or f levels of Np form a band edge, spin–orbit coupling mixes them, which can brighten a weak or forbidden transition, though not one that parity forbids, and can shrink the spread between polarisations. r²SCAN+rVV10 misplaces the f levels of Np, so the transitions from or to them are unreliable.", "The remaining notes are on the crystal's structure and ground state.", "The magnetic order is undecided, since the lowest states are too close to rank with confidence."]}, "run_times": {"this_property": ["HSE06 single point with band energies, 2 runs (12 atoms, 24 k-points, bands at 6 k-points, spin-polarised): 10 to 19 min each on 16 vCPUs (Intel Xeon).", "PBEsol+U single point, 2 runs (12 atoms, 8 k-points, spin-polarised): 17 s to 2.5 min each on 4 vCPUs (Intel Xeon).", "PBEsol+U search for the lowest filling of the orbitals (12 atoms, 8 k-points, spin-polarised, light settings): 3.5 min on 4 vCPUs (Intel Xeon).", "r²SCAN+rVV10 single point with independent-particle optics, 2 runs (12 atoms, 144 k-points, spin-polarised): 3.8 min (1 k-point for the optics, 44 empty bands) and 15 min (88 empty bands, k·p interpolation between the k-points) on 16 vCPUs (Intel Xeon).", "Together these used 13 vCPU-hours."]}}